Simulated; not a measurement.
{"formula": "PrH2Cl", "space_group": "R-3m", "property": "effective masses", "method": {"name": "r²SCAN+rVV10 without spin–orbit coupling or phonons, as the bare bands' conductivity masses, averaged over each edge's carriers at 300 K", "program": "Our DFT code and BoltzTraP2 26.3.1", "known_error": "We have no test with 4f electrons in the core, and in our tests against HSE06 with spin–orbit coupling, r²SCAN's mean masses were 8% off for the electrons of 12 semiconductors and 13% off for the holes of nine, which were mostly too light."}, "notes": ["A carrier's mass is the harmonic mean over directions.", "The distance to the next band is the least at one k-point, among the states within 0.1 eV of the edge.", "Real 4f levels, which are left out, can lie within the gap, and then take the place of a band edge.", "Values are capped at 50 mₑ. A heavier mass is only rough, and the interpolation's noise can make it far too light.", "Coordinates of k are in the reciprocal axes of the conventional cell.", "The remaining notes are on the crystal's structure and ground state.", "Pr is calculated as trivalent, with its 4f electrons held in the core, so their moment and levels are left out. Its PAW file is pslibrary's, regenerated with an added f projector that was set by agreement with VASP.", "The gap in r²SCAN+rVV10 is usually too narrow, but the 4f levels that are left out, above all Pr's and Tb's, can really lie inside a wide gap, and make the real one narrower still."], "structure": {"cell": {"a": 3.923, "c": 29.77}, "sites": [["Pr", "6c", 0, 0, 0.1092], ["H", "6c", 0, 0, 0.188], ["H", "6c", 0, 0, 0.4507], ["Cl", "6c", 0, 0, 0.2848]], "relaxed_in": "r²SCAN+rVV10", "starting_structure": "a calculated one, made by putting other elements into a structure from the Materials Project or the Crystallography Open Database and relaxing it with the learned potential PET-OMat"}, "values": {"electron_mass_mₑ": 1.2, "electron_masses_by_direction_mₑ": {"in the ab plane": 0.87, "along c": 5.0}, "electron_density_of_states_mass_mₑ": 5.6, "effective_density_of_conduction_states_at_300_K_per_cm3": 3.4e+20, "conduction_bottom_at": "near k = (0.09, 0.09, 0)", "distance_to_the_next_conduction_band_eV": 0.0, "hole_mass_mₑ": 0.27, "hole_masses_by_direction_mₑ": {"in the ab plane": 0.18, "along c": "over 50"}, "hole_density_of_states_mass_mₑ": 0.8, "effective_density_of_valence_states_at_300_K_per_cm3": 1.8e+19, "valence_top_at": "zone-boundary point k = (0, 0, 1.5)", "distance_to_the_next_valence_band_eV": 1.66}, "ground_state": {"method": "r²SCAN+rVV10", "program": "our DFT code", "energy_above_hull_meV_per_atom": 0, "magnetic_order_without_4f_moments": "none"}, "notes_on_the_results": {"notes": ["Holes, whose edge lies at the zone-boundary point k = (0, 0, 1.5): 0.18 mₑ in the ab plane and 900 along c, with a harmonic mean of 0.27. Their density-of-states mass, with all bands and valleys, is 0.80 mₑ. At the edge's own wavevector, the next band lies 1.73 eV lower. Among the states within 0.1 eV of the edge, that vertical distance falls to about 1.66 eV."]}, "run_times": {"this_property": ["Our DFT code, r²SCAN+rVV10 single point with band energies, 2 runs (8 atoms, 100 k-points): 6 s (bands at 1 k-point) and 8 s (bands at 49 k-points) on 4 vCPUs (Intel Xeon).", "Our DFT code, r²SCAN+rVV10 single point with band energies, 5 runs (8 atoms, 100 k-points): from 9 s (bands at 249 k-points) to 12 s (bands at 320 k-points) on 16 vCPUs (Intel Xeon), summing to 52 s.", "BoltzTraP2, band interpolation and Boltzmann transport (8 atoms, 5 bands, 778 irreducible k-points): 36 s on 4 vCPUs (Intel Xeon).", "Together these used 17 vCPU-minutes."]}}